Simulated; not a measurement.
{"formula": "ScZr2In", "space_group": "I4/mmm", "property": "Bader charges", "method": {"name": "r²SCAN, with Bader's analysis of the density", "program": "our DFT code", "known_error": "In our tests on over 100 crystals, our DFT code's and VASP's mean charges of an element differed by 0.01 e in the median, and by about 0.3 e at most, in perchlorates, where our DFT code's match a calculation with all the electrons."}, "notes": ["A Bader charge is not an oxidation state: in a salt it's usually smaller, and in an alloy it also counts how the atoms share the space.", "Our own script averages the atoms' charges, and gives any maximum of the density on a bond between two like atoms of a non-metal or metalloid to those atoms.", "Electrons between the atoms, as in an electride, count as an atom's unless the density has a maximum there."], "caution": "The crystal's structure or ground state is in some doubt; see the notes after the results.", "structure": {"cell": {"a": 4.367, "c": 9.447}, "sites": [["Sc", "2a", 0, 0, 0], ["Zr", "4d", 0, 0.5, 0.25], ["In", "2b", 0, 0, 0.5]], "relaxed_in": "r²SCAN", "starting_structure": "a calculated one from the Alexandria database"}, "values": {"mean_charges_e": {"Sc": 1.16, "Zr": 0.24, "In": -1.64}, "mean_basin_volumes_Å3": {"Sc": 13.7, "Zr": 22.5, "In": 31.3}}, "ground_state": {"method": "r²SCAN", "program": "our DFT code", "energy_above_hull_meV_per_atom": 30, "magnetic_order": "antiferromagnetic"}, "notes_on_the_results": {"notes": ["The remaining notes are on the crystal's structure and ground state.", "DFT often gives a metal weak moments that the real one lacks, so this one's may not be real."]}, "run_times": {"this_property": ["Our DFT code, r²SCAN single point with Bader charges (8 atoms, 1,600 k-points, spin-polarised): 30 s on 16 vCPUs (AMD EPYC)."]}}